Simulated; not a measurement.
{"formula": "SrNb4O11", "space_group": "P6_322", "property": "Seebeck coefficient against doping and temperature", "of": {"carriers": "electrons"}, "method": {"name": "Boltzmann equation at a constant relaxation time, on r²SCAN's bands with spin–orbit coupling", "program": "The DFT code and BoltzTraP2 26.3.1", "known_error": "In our only tests with gaps over 1 eV in r²SCAN, on three oxides and TiCoSb, whose gaps reach 2.2 eV, it fell short of all 14 measured coefficients, typically by a third. Our checks add no k-points between the lines that a note describes, so a value can occasionally be off by several times what they show, above all where many bands cross near an edge, as in a supercell."}, "notes": ["Each mass is that of one parabolic band with as many electrons and the same conductivity or Seebeck coefficient.", "The values without an axis are for grains of all orientations side by side.", "While one sign of carrier conducts, the coefficient depends on how the relaxation time changes with energy, and not on its length. The second set of values has scattering in proportion to the density of states, which in doped crystals missed measurements by more, nearly always falling short, and sometimes had the wrong sign.", "Doping only moves the Fermi level in the static crystal's bands, which is crude at 10²¹ per cm³. Phonon drag and polarons are left out, and whether the crystal can be so doped or so heated isn't calculated.", "The remaining notes are on the crystal's structure and ground state.", "In a wide-gap oxide of Ti, V, Nb, Ta, Mo or W, the gap in r²SCAN is typically 0 to 15% below the measured edge of absorption, by our tests."], "caution": "Some of these results are doubtful; see the notes after them.", "structure": {"cell": {"a": 6.28, "c": 12.35}, "sites": [["Sr", "2c", "1/3", "2/3", 0.25], ["Nb", "2d", "1/3", "2/3", 0.75], ["Nb", "6g", 0.6446, 0, 0], ["O", "4f", "1/3", "2/3", 0.0346], ["O", "6g", 0.2425, 0, 0], ["O", "12i", 0.0626, 0.4367, 0.6538]], "relaxed_in": "r²SCAN", "starting_structure": "a guess, made by putting other elements into another crystal's structure, and relaxing or resizing it with learned potentials"}, "values": {"net_doping_per_cm3": [1e+18, 1e+19, 1e+20, 1e+21], "seebeck_coefficient_microvolt_per_K": {"300 K": [-685, -488, -296, -135], "600 K": [-779, -581, -383, -192], "900 K": [-816, -617, -419, -222]}, "seebeck_coefficient_with_scattering_by_density_of_states_microvolt_per_K": {"300 K": [-598, -400, -208, -76], "600 K": [-729, -531, -335, -164], "900 K": [-791, -593, -396, -209]}, "seebeck_coefficient_by_axis_microvolt_per_K": {"a": {"300 K": [-664, -466, -272, -102], "600 K": [-756, -558, -360, -172], "900 K": [-806, -608, -410, -218]}, "c": {"300 K": [-692, -494, -303, -144], "600 K": [-785, -586, -389, -196], "900 K": [-818, -619, -421, -223]}}, "conductivity_over_relaxation_time_1e18_per_ohm_m_s": {"300 K": [0.011, 0.11, 1.0, 8.0], "600 K": [0.0072, 0.072, 0.71, 6.4], "900 K": [0.0059, 0.059, 0.59, 5.5]}, "conductivity_over_relaxation_time_by_axis_1e18_per_ohm_m_s": {"a": {"300 K": [0.0039, 0.038, 0.36, 2.4], "600 K": [0.0021, 0.021, 0.21, 1.7], "900 K": [0.0016, 0.016, 0.16, 1.4]}, "c": {"300 K": [0.025, 0.24, 2.4, 19], "600 K": [0.017, 0.17, 1.7, 16], "900 K": [0.015, 0.15, 1.4, 14]}}, "fermi_level_above_the_conduction_band_bottom_eV": {"300 K": [-0.14, -0.08, -0.02, 0.06], "600 K": [-0.35, -0.23, -0.11, 0.02], "900 K": [-0.58, -0.4, -0.22, -0.03]}, "conductivity_mass_in_electron_masses": {"300 K": [2.6, 2.6, 2.7, 3.5], "600 K": [3.9, 3.9, 4.0, 4.4], "900 K": [4.8, 4.8, 4.8, 5.1]}, "seebeck_mass_in_electron_masses": {"300 K": [4.4, 4.4, 4.6, 5.3], "600 K": [4.6, 4.6, 4.6, 4.5], "900 K": [4.0, 4.0, 4.0, 3.9]}, "highest_power_factor_over_relaxation_time_1e10_W_per_m_K2_s": {"300 K": 15, "600 K": 24, "900 K": 27}, "doping_at_that_power_factor_per_cm3": {"300 K": 8e+20, "600 K": 1e+21, "900 K": 1e+21}, "seebeck_coefficient_at_that_power_factor_microvolt_per_K": {"300 K": -150, "600 K": -192, "900 K": -222}, "gap_of_these_bands_eV": 3.16}, "ground_state": {"method": "r²SCAN", "program": "dft", "energy_above_hull_meV_per_atom": 0, "magnetic_order": "none"}, "notes_on_the_results": {"notes": ["The bands have a gap of 3.16 eV, against a gap of 3.22 eV without spin–orbit coupling.", "The sums count the calculated bands' states within 1.2 eV of the band edges, with BoltzTraP2's limit on the Fermi function's argument (fd._FD_XMAX) set to 60. For the second set, our script finds the mean squared velocity at each energy in bins of 0.005 meV, on up to eight randomly shifted k-meshes.", "BoltzTraP2 interpolated the bands from 259 k-points that symmetry leaves distinct, and misses further points near the edges by about 2 meV. The crystal's lattice planes lie up to 12.4 Å apart, so each k-point near a band edge was put on a line of 12 across the zone, at right angles to those planes. As a check, the sums were repeated with lines of half as many, and with a Fourier series that is smoother from one line to the next, each time with other random shifts. That changes the given tables of Seebeck coefficients and conductivities by 3% or less, with a coefficient's size taken as at least 86 μV/K and at most 500.", "The highest power factor is sought among the dopings of 10¹⁷ to 10²¹ per cm³ that give the coefficient the carriers' own sign, and leave the Fermi level within 0.5 eV of the gap. At 600 and 900 K it is still rising at one of those limits."]}, "run_times": {"this_property": ["r²SCAN+SOC single point with band energies, 3 runs (32 atoms, 32 k-points): from 37 s (bands at 14 k-points) to 1.8 min (bands at 70 k-points) on 16 vCPUs (AMD EPYC), summing to 3.8 min.", "r²SCAN+SOC single point with band energies, 2 runs (32 atoms, 32 k-points): 2.9 min (bands at 82 k-points) and 3.1 min (bands at 83 k-points) on 16 vCPUs (Intel Xeon).", "BoltzTraP2, band interpolation and Boltzmann transport, 3 runs (32 atoms, 64 bands): from 41 s (259 irreducible k-points) to 59 s (229 irreducible k-points) on 4 vCPUs (AMD EPYC), summing to 2.4 min.", "Together these used 2.8 vCPU-hours."]}}